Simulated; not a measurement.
{"formula": "SrZn2N2", "space_group": "C2/m", "property": "effective masses", "method": {"name": "r²SCAN without spin–orbit coupling or phonons, as the bare bands' conductivity masses, averaged over each edge's carriers at 300 K", "program": "The DFT code and BoltzTraP2 26.3.1"}, "notes": ["A carrier's mass is the harmonic mean over directions.", "The distance to the next band is the least at one k-point, among the states within 0.1 eV of the edge."], "caution": "Some of these results are doubtful; see the notes after them.", "values": {"electron_mass_mₑ": 0.15, "electron_masses_by_direction_mₑ": {"at 17° from [10−1]": 0.14, "along b": 0.15, "at 17° from [101]": 0.17}, "electron_density_of_states_mass_mₑ": 0.14, "effective_density_of_conduction_states_at_300_K_per_cm3": 1.4e+18, "conduction_bottom_at": "Γ", "distance_to_the_next_conduction_band_eV": 2.12, "hole_mass_mₑ": 0.75, "hole_masses_by_direction_mₑ": {"along b": 0.56, "at 20° from [10−1]": 0.68, "at 20° from [101]": 1.4}, "hole_density_of_states_mass_mₑ": 0.93, "effective_density_of_valence_states_at_300_K_per_cm3": 2.3e+19, "valence_top_at": "Γ", "distance_to_the_next_valence_band_eV": 0.0}, "structure": {"cell": {"a": 6.32, "b": 10.253, "c": 6.263, "beta": 90.06}, "sites": [["Sr", "2a", 0, 0, 0], ["Sr", "4h", 0, 0.1759, 0.5], ["Zn", "4i", 0.3712, 0, 0.6501], ["Zn", "8j", 0.1422, 0.3372, 0.8627], ["N", "4i", 0.2654, 0, 0.3221], ["N", "8j", 0.1947, 0.3326, 0.1961]], "relaxed_in": "r²SCAN", "starting_structure": "a calculated one from the Alexandria database"}, "ground_state": {"method": "r²SCAN", "program": "dft", "energy_above_hull_meV_per_atom": 32, "magnetic_order": "none"}, "notes_on_the_results": {"notes": ["The gap of these bands, 0.93 eV, is well under HSE06's with spin–orbit coupling, 1.64, so a light band's mass is probably too light.", "The remaining notes are on the crystal's structure and ground state.", "The crystal lies 32 meV per atom above another structure of this formula, one from the Materials Project in space group P-3m1.", "At its size, the gap in r²SCAN is typically 20 to 40% too narrow, by our tests, and can be under half the real one."], "on_the_method": {"known_error": "These bands' gap is far from HSE06's, which our tests don't cover, and a light band's mass can then be off by a factor of two or more."}}, "run_times": {"this_property": ["r²SCAN single point with band energies, 5 runs (15 atoms, 5×5×5 k-mesh): from 6 s (bands at 226 k-points) to 23 s (bands at 320 k-points) on 16 vCPUs, summing to 62 s.", "BoltzTraP2, band interpolation and Boltzmann transport (15 atoms, 4 bands, 551 irreducible k-points): 7 s on 4 vCPUs (AMD EPYC).", "Together these used 17 vCPU-minutes."]}}